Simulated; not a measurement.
{"formula": "Ba3MgPtO6", "space_group": "R-3c", "property": "surface energy and band edges", "of": {"face": "(0 1 -1 2)", "terminations": ["O, with BaMg at 0.58 Å beneath it as cut", "O, with Ba at 0.54 Å beneath it as cut"]}, "method": {"name": "r²SCAN on a slab, with HSE06 for the band edges that are marked so", "program": "dft", "known_error": "In our tests on ten faces, ionisation energies were on average 0.4 eV off in HSE06 and 0.8 in r²SCAN, and up to 1.1 and 1.7 too low (MgO), and seven faces' affinities 0.3 and 0.4 eV off on average, and up to 0.9 and 1.2; the surface energy is untested."}, "notes": ["The band edges are the crystal's own, and leave out the face's states in the gap, which either side may hold.", "The cut breaks 16.9 Ba–O (2.62 to 2.82 Å), 5.6 Mg–O (2.18 Å) and 2.8 Pt–O (2.05 Å) bonds per nm², for the two new faces together.", "The slab's two sides differ, so its energy and stress are their means, and any pair of numbers is in the order of the terminations.", "The slab is bare and stoichiometric. A learned potential (PET-OMat) chose its cut and starting positions, from which r²SCAN relaxed it, with its middle held. A reconstruction may have been missed.", "The remaining notes are on the crystal's structure and ground state.", "In our tests on compounds of Rh, Ir, Pd, Pt or Au with oxygen or a halogen, the gap in r²SCAN was typically 30 to 50% narrower than HSE06's, which may itself be too wide.", "With spin–orbit coupling a gap in r²SCAN is usually too narrow, so it needn't be nearer the real one than the gap without."], "caution": "Some of these results are doubtful; see the notes after them.", "structure": {"cell": {"a": 10.156, "c": 11.356}, "sites": [["Ba", "18e", 0.3633, 0, 0.25], ["Mg", "6a", 0, 0, 0.25], ["Pt", "6b", 0, 0, 0], ["O", "36f", 0.0172, 0.1619, 0.3836]], "relaxed_in": "r²SCAN", "starting_structure": "a guess, made by putting other elements into another crystal's structure, and relaxing or resizing it with learned potentials", "slab": {"atoms": 110, "thickness_A": 23.9, "surface_cell": {"a": 6.98, "b": 10.16, "gamma": 90.0}}}, "values": {"mean_surface_energy_J_per_m2": 1.14, "ionisation_energy_eV": [3.8, 4.24], "electron_affinity_eV": [0.71, 1.14], "ionisation_energy_hse06_eV": [4.6, 5.03], "electron_affinity_hse06_eV": [0.2, 0.64], "filled_surface_states_above_valence_top_eV": 0.19, "empty_surface_states_below_conduction_bottom_eV": 1.94, "mean_tensile_surface_stress_averaged_over_directions_N_per_m": 0.0, "outer_atoms_move_out_from_slab_middle_A": [{"O": -0.26}, {"O": -0.04}]}, "ground_state": {"method": "r²SCAN", "program": "dft", "energy_above_hull_meV_per_atom": 0, "magnetic_order": "none"}, "notes_on_the_results": {"notes": ["Relaxing moves O atoms by up to 1.1 Å, so the values are of a face that has rearranged, and may no longer end as it was cut.", "The values leave out spin–orbit coupling, which takes the crystal's gap from 3.09 to 2.98 eV, and can move both band edges."]}, "run_times": {"this_property": ["The learned potential PET-OMat, first guess at the structure, which DFT may not use (22 atoms): 16 s on 4 vCPUs (AMD EPYC).", "The learned potential PET-OMat, screening and relaxations of candidate slabs, 4 runs: from 94 s (at most 128 atoms, 1 face) to 6.8 min (at most 128 atoms, 12 faces) on 16 vCPUs, summing to 14 min.", "r²SCAN relaxation in a fixed cell, 6 runs (cell with vacuum): from 27 s (66 atoms, 6 k-points, 5 steps) to 3.5 min (110 atoms, 12 k-points, 7 steps) on 16 vCPUs (Intel Xeon), summing to 7.8 min.", "r²SCAN single point, 10 runs (cell with vacuum): from 16 s (66 atoms, 4 k-points) to 2.3 min (110 atoms, 15 k-points) on 16 vCPUs (Intel Xeon), summing to 8.9 min.", "r²SCAN single point, 5 runs: from 21 s (22 atoms, 36 k-points) to 87 s (22 atoms, 120 k-points) on 4 vCPUs (Intel Xeon), summing to 3.5 min.", "r²SCAN single point with band energies, 3 runs (cell with vacuum): from 1.8 min (88 atoms, 9 k-points, bands at 17 k-points) to 5.4 min (110 atoms, 15 k-points, bands at 14 k-points) on 16 vCPUs (Intel Xeon), summing to 9.6 min.", "r²SCAN single point with band energies (22 atoms, 3×3×3 k-mesh, bands at 1 k-point): 12 s on 4 vCPUs (Intel Xeon).", "HSE06 single point with band energies (22 atoms, 3×3×3 k-mesh, bands at 2 k-points): 36 s on 16 vCPUs (AMD EPYC).", "HSE06 single point, 3 runs (cell with vacuum): from 83 s (44 atoms, 4 k-points) to 3.1 min (66 atoms, 6 k-points) on 16 vCPUs (Intel Xeon), summing to 7.0 min.", "Together these used 13 vCPU-hours.", "These runs were for 3 cuts of its faces together."]}}